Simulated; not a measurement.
{"formula": "RbCr2PaO8", "space_group": "C2/m", "property": "effective masses", "method": {"name": "r²SCAN without spin–orbit coupling or phonons, as the bare bands' conductivity masses, averaged over each edge's carriers at 300 K", "program": "The DFT code and BoltzTraP2 26.3.1", "known_error": "We have no test on magnets or on f bands, whose masses depend strongly on the functional."}, "notes": ["A carrier's mass is the harmonic mean over directions.", "The distance to the next band is the least at one k-point, among the states within 0.1 eV of the edge.", "A density-of-states mass is that of one band with both spins which would hold as many carriers.", "The moments are held in their order, which a real crystal may have lost at 300 K. Another order, even of nearly the same energy, can halve or double a heavy mass.", "In reality an actinide's 5f bands are much changed by spin–orbit coupling and by correlation, which are left out, so the figures for any edge that is made of them are only a rough guide.", "Coordinates of k are in the reciprocal axes of the conventional cell.", "The remaining notes are on the crystal's structure and ground state.", "Few compounds of Pa have been made, so a missing competing phase is likelier than usual.", "r²SCAN can choose the wrong magnetic order, or give one to a crystal that really has none."], "caution": "Some of these results are doubtful; see the notes after them.", "values": {"electron_mass_mₑ": 2.5, "electron_masses_by_direction_mₑ": {"along a": 1.3, "along b": 2.4, "along c": 30}, "electron_density_of_states_mass_mₑ": 1.9, "effective_density_of_conduction_states_at_300_K_per_cm3": 6.8e+19, "conduction_bottom_at": "Γ", "distance_to_the_next_conduction_band_of_its_spin_eV": 0.07, "distance_to_the_conduction_bottom_of_the_other_spin_eV": 0.63, "hole_mass_mₑ": 2.5, "hole_masses_by_direction_mₑ": {"along b": 1.4, "normal to the bc plane": 2.2, "along c": 32}, "hole_density_of_states_mass_mₑ": 3.2, "effective_density_of_valence_states_at_300_K_per_cm3": 1.4e+20, "valence_top_at": "near k = (0, 0.56, 0)", "distance_to_the_next_valence_band_of_its_spin_eV": 0.12, "distance_to_the_valence_top_of_the_other_spin_eV": 2.31}, "structure": {"cell": {"a": 10.06, "b": 5.696, "c": 7.834, "beta": 91.51}, "sites": [["Rb", "2a", 0, 0, 0], ["Cr", "4i", 0.332, 0, 0.2514], ["Pa", "2c", 0, 0, 0.5], ["O", "4i", 0.1808, 0, 0.3423], ["O", "4i", 0.3334, 0, 0.0482], ["O", "8j", 0.0772, 0.2581, 0.6727]], "relaxed_in": "r²SCAN", "starting_structure": "a calculated one from the Alexandria database"}, "ground_state": {"method": "r²SCAN", "program": "dft", "energy_above_hull_meV_per_atom": 113, "magnetic_order": "ferromagnetic"}, "notes_on_the_results": {"notes": ["The gap of these bands, 0.13 eV, is well under HSE06's, 2.00, but HSE06 can overstate the gaps of such compounds, so either may be the nearer.", "The real crystal may be a metal, without these band edges.", "The remaining notes are on the crystal's structure and ground state.", "The crystal's relaxation began in space group P-3m1 with 12 atoms in the primitive cell, and didn't keep that symmetry.", "Without a U, the gap in r²SCAN of a compound with moments on an open d shell can be several times too narrow."]}, "run_times": {"this_property": ["r²SCAN single point with band energies, 5 runs (12 atoms, 180 k-points, spin-polarised): from 23 s (bands at 72 k-points) to 59 s (bands at 320 k-points) on 16 vCPUs (Intel Xeon), summing to 3.2 min.", "BoltzTraP2, band interpolation and Boltzmann transport (12 atoms, 4 bands, 588 irreducible k-points): 7 s on 4 vCPUs (AMD EPYC).", "Together these used 52 vCPU-minutes."]}}